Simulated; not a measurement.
{"series": "Ti adatoms on faces of Au", "what_changes": "the face", "about": "These values are gathered from the members' own records, and the series may have further members that aren't given here. A pair of members is compared in the methods that have both. The methods disagree on it if two put it in opposite orders, each by more than any stated margin, and it's otherwise too close to tell if one is within that margin. Signs are counted likewise. A percentage is null where the mean size is within the margin. Agreement between methods doesn't show that they're right.", "quantities": [{"quantity": "barrier for hopping, in the easiest direction, in eV", "methods_and_checks": ["Plane-wave PAW in the DFT code. Sites and paths were searched on a learned potential that was corrected to each member's first method, and were converged in every semilocal one, while any hybrid's values are single points. A barrier for hopping is the highest saddle on the lowest route that was found from the adatom's lowest site to a copy of it, less that site's energy. On flat faces, mostly of metals, r²SCAN+rVV10's barriers have a median error of 26% against 87 measurements, which misses our mark of 20%."], "members": [{"member": "Au(100)", "note": "Its own record lists a doubt, and the adatom is only metastable on the surface. A rearranged structure has an adsorption energy of -5.16 eV in r²SCAN+rVV10.", "r²SCAN+rVV10": 1.076, "PBEsol": 1.237, "RPBE": 1.114}, {"member": "Au(111)", "note": "Its own record lists a doubt, and the adatom is only metastable on the surface.", "r²SCAN+rVV10": 0.028, "PBEsol": 0.064, "RPBE": 0.029}], "agreement": {"margin": 0.02, "all methods": {"on_each_member's_sign": {"agree": 2, "disagree": 0}, "on_each_pair's_order": {"agree": 1, "disagree": 0}}, "PBEsol against r²SCAN+rVV10": {"on_each_member's_sign": {"agree": 2, "disagree": 0}, "on_each_pair's_order": {"agree": 1, "disagree": 0}, "mean_difference": 0.0985, "mean_absolute_difference_as_percent_of_the_mean_size": 17.8, "mean_absolute_difference_in_changes_between_members_as_percent_of_their_mean_size": 11.9}, "RPBE against r²SCAN+rVV10": {"on_each_member's_sign": {"agree": 2, "disagree": 0}, "on_each_pair's_order": {"agree": 1, "disagree": 0}, "mean_difference": 0.0195, "mean_absolute_difference_as_percent_of_the_mean_size": 3.5, "mean_absolute_difference_in_changes_between_members_as_percent_of_their_mean_size": 3.5}}}, {"quantity": "barrier for exchange with a surface atom, in eV", "methods_and_checks": ["Plane-wave PAW in the DFT code. Sites and paths were searched on a learned potential that was corrected to each member's first method, and were converged in every semilocal one, while any hybrid's values are single points. In an exchange the adatom takes a surface atom's place, and that atom becomes the adatom. On flat faces, mostly of metals, r²SCAN+rVV10's barriers have a median error of 26% against 87 measurements, which misses our mark of 20%."], "members": [{"member": "Au(100)", "note": "Its own record lists a doubt, and the adatom is only metastable on the surface. A rearranged structure has an adsorption energy of -5.16 eV in r²SCAN+rVV10.", "r²SCAN+rVV10": 0.146, "PBEsol": 0.114, "RPBE": 0.026}, {"member": "Au(111)", "note": "Its own record lists a doubt, and the adatom is only metastable on the surface.", "r²SCAN+rVV10": 0.339, "PBEsol": 0.451, "RPBE": 0.118}], "agreement": {"margin": 0.02, "all methods": {"on_each_member's_sign": {"agree": 2, "disagree": 0}, "on_each_pair's_order": {"agree": 1, "disagree": 0}}, "PBEsol against r²SCAN+rVV10": {"on_each_member's_sign": {"agree": 2, "disagree": 0}, "on_each_pair's_order": {"agree": 1, "disagree": 0}, "mean_difference": 0.04, "mean_absolute_difference_as_percent_of_the_mean_size": 29.7, "mean_absolute_difference_in_changes_between_members_as_percent_of_their_mean_size": 74.6}, "RPBE against r²SCAN+rVV10": {"on_each_member's_sign": {"agree": 2, "disagree": 0}, "on_each_pair's_order": {"agree": 1, "disagree": 0}, "mean_difference": -0.171, "mean_absolute_difference_as_percent_of_the_mean_size": 70.3, "mean_absolute_difference_in_changes_between_members_as_percent_of_their_mean_size": 52.3}}}, {"quantity": "adsorption energy, in eV", "methods_and_checks": ["Plane-wave PAW in the DFT code. Sites and paths were searched on a learned potential that was corrected to each member's first method, and were converged in every semilocal one, while any hybrid's values are single points. An adsorption energy is from the clean slab and the free atom, and is negative where the atom binds. Against 26 measured adsorption energies of metal atoms, nearly all on metals, r²SCAN+rVV10's median error is 26% (0.53 eV; always guessing the measured median gives 15%), and it binds too strongly in 21. That misses our mark of 10%."], "members": [{"member": "Au(100)", "note": "Its own record lists a doubt, and the adatom is only metastable on the surface. A rearranged structure has an adsorption energy of -5.16 eV in r²SCAN+rVV10.", "r²SCAN+rVV10": -4.454, "PBEsol": -5.167, "RPBE": -4.116}, {"member": "Au(111)", "note": "Its own record lists a doubt, and the adatom is only metastable on the surface.", "r²SCAN+rVV10": -3.605, "PBEsol": -4.306, "RPBE": -3.299}], "agreement": {"margin": 0.02, "all methods": {"on_each_member's_sign": {"agree": 2, "disagree": 0}, "on_each_pair's_order": {"agree": 1, "disagree": 0}}, "PBEsol against r²SCAN+rVV10": {"on_each_member's_sign": {"agree": 2, "disagree": 0}, "on_each_pair's_order": {"agree": 1, "disagree": 0}, "mean_difference": -0.707, "mean_absolute_difference_as_percent_of_the_mean_size": 17.5, "mean_absolute_difference_in_changes_between_members_as_percent_of_their_mean_size": 1.4}, "RPBE against r²SCAN+rVV10": {"on_each_member's_sign": {"agree": 2, "disagree": 0}, "on_each_pair's_order": {"agree": 1, "disagree": 0}, "mean_difference": 0.322, "mean_absolute_difference_as_percent_of_the_mean_size": 8.0, "mean_absolute_difference_in_changes_between_members_as_percent_of_their_mean_size": 3.8}}}]}